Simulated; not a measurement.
{"kind": "a ferroelectric domain wall's energy and its barrier to moving", "material": "PbTiO₃", "phase": "the tetragonal perovskite (P4mm), whose non-polar parent is cubic", "condition": "a bulk crystal strained across its polar axis, by −2% in both directions, with c relaxed, as in a film", "wall": "180° wall on (110)", "method": "Plane-wave PAW DFT at 0 K, with no applied field and no zero-point energy, in our DFT code, whose builds are named with the runs below. The main method is r²SCAN+rVV10, on whose forces the structures were relaxed. The periodic cell has 55 sites and two walls, and is 30 Å long. Its first two vectors are the single domain's, and its third was free, under that domain's own stress, so that the energies are enthalpies. The two domains were joined at a plane and relaxed, from 2 starts. The learned potential PET-MAD then relaxed 15 shaken or shifted copies of one wall, and found no other low form that passed our tests. The step is a climbing elastic band of 5 images, on which one wall moves by 2.69 Å to its next like place, everywhere at once. PET-MAD relaxed 4 starting paths, and DFT 2 of them, with steps that the potential proposed. All that was done again in r²SCAN and PBEsol, each from its own relaxed crystal. The values in LDA and HSE06 are single points on the main method's structures, which tend to agree better than separate relaxations would. In one test such points' barriers in the LDA and HSE06 changed by 15 mJ/m² with the cell's length, or about a fifth of a typical 180° wall's. Our DFT code's energies are on a 6×4×1 k-mesh through Γ, where the relaxations had it shifted, at a cutoff of 540 eV (510 in HSE06). Its search for lower electronic states was on for each of those points, which were closed shells, without spin. A real wall moves far more easily, by small nuclei and with the help of heat.", "numerical_checks": "In a few early wurtzites and PbTiO₃, VASP's wall energies and barriers on the same structures lay within 3% of these. In 19 walls a search three times as wide changed no energy by over 0.1%, and lowered no barrier by over 3.4 mJ/m² (7%). In short cells of 17 wurtzites and PbTiO₃ the RPA's wall energies lay 3 to 14% over r²SCAN's, and its barriers within 9%. In AgI, CuI and CuBr its energies were 25 to 290% higher, and its barriers up to 41%. In nine fluorites its energies lay within 3%, but for the Pbca wall's, which were about 10 mJ/m² (35 to 71%) lower, and its barriers were up to 54% higher. In longer cells GaN's values moved by under 1%, and the energy and barrier of PbTiO₃'s 90° wall by 1.5 and 11%.", "series": ["The 180° wall on (110), in bulk PbTiO₃ that is strained across its polar axis, changing the biaxial strain"], "lab_check": "No measured barrier or binding energy was found, nor any directly measured wall energy, so those are unchecked. The check on walls' widths was missed. In the main method PbTiO₃'s 90° wall has a width 2ξ of 3.5 Å, against 10 to 15 Å imaged at room temperature (65 to 77% less), and its energy of 70 mJ/m² is 40% above an estimate from those images (both as quoted in arXiv:cond-mat/0109257). Its 180° wall on SrTiO₃'s lattice goes from −90% to +90% in 1.4 cells, against 2 to 3 (arXiv:2209.01912). BaTiO₃'s 90° wall couldn't be compared, since its unstrained tetragonal phase is unstable at 0 K. PbTiO₃'s c/a is 1.086 in the main method and 1.167 in plain r²SCAN, against 1.064 at room temperature (2 and 10% more; doi:10.1107/S2052520616005114). Fe paired with an oxygen vacancy pins walls more than Nb does, as the hardening of PZT suggests (PMC5458888).", "wall_energy_mJ_per_m2": {"r²SCAN+rVV10": 269.1, "r²SCAN": 281.5, "PBEsol": 258.0, "LDA": 254.1, "HSE06": 275.4}, "barrier_to_one_step_mJ_per_m2": {"r²SCAN+rVV10": 326.5, "r²SCAN": 565.1, "PBEsol": 410.8, "LDA": 356.0, "HSE06": 374.5}, "agreement": "The methods agree on the sign of the wall's energy, and span 10% of the largest value. The methods agree on the sign of the barrier, and span 42% of the largest value.", "frame": "The wall lies in the xy plane, with the domain A above it and B below, and a step moves it upwards, so that B grows. From the non-polar parent, A's cations are shifted against its anions towards +x, and B's towards −x, and at a 90° wall both towards +z as well. A row is a line of atoms along x.", "in_r²SCAN+rVV10": {"single_domain": {"lattice_Å": {"a": 3.797, "c": 4.471}, "tensile_stress_GPa": {"a": -2.6, "c": 0.0}, "change_of_polarisation_as_the_wall_passes_by_Berry_phases_µC_per_cm2": 228.9}, "expansion_across_the_wall_pm": 2, "offset_of_A's_Ti_lattice_from_B's_along_x_and_y_pm": [45, 0], "width_2ξ_of_a_tanh_profile_Å": 2.4, "largest_polar_shift_along_y_in_the_wall_Å": 0.0, "rows_across_the_wall": {"columns": "element, height above the wall (Å), shift along x (Å) from the middle of its 12 or 6 oxygens", "rows": ["Pb -6.7 -0.665", "Ti -6.7 -0.471", "Pb -4.0 -0.649", "Ti -4.0 -0.468", "Pb -1.4 -0.498", "Ti -1.4 -0.404", "Pb 1.3 0.493", "Ti 1.3 0.403", "Pb 4.0 0.651", "Ti 4.0 0.467", "Pb 6.7 0.656", "Ti 6.7 0.471"]}, "bonds_and_charges": {"about": "An ion's neighbours are the counter-ions within 1.27 times the mean of its three shortest bonds.", "in_a_domain": {"Pb": {"ions_by_number_of_neighbours": {"8": 1}, "shortest_mean_longest_bond_Å": [2.477, 2.622, 2.767], "least_and_most_Bader_charge": [1.43, 1.43]}, "Ti": {"ions_by_number_of_neighbours": {"5": 1}, "shortest_mean_longest_bond_Å": [1.751, 1.914, 1.955], "least_and_most_Bader_charge": [2.28, 2.28]}, "O": {"least_and_most_Bader_charge": [-1.27, -1.18]}}, "within_2.9_Å_of_the_wall": {"O": {"least_and_most_Bader_charge": [-1.27, -1.19]}, "Pb": {"ions_by_number_of_neighbours": {"8": 2}, "shortest_mean_longest_bond_Å": [2.458, 2.662, 2.838], "least_and_most_Bader_charge": [1.43, 1.43]}, "Ti": {"ions_by_number_of_neighbours": {"5": 2}, "shortest_mean_longest_bond_Å": [1.77, 1.911, 1.975], "least_and_most_Bader_charge": [2.29, 2.29]}}, "the_same_at_the_top_of_the_step": {"Pb": {"ions_by_number_of_neighbours": {"8": 2, "12": 1}, "shortest_mean_longest_bond_Å": [2.401, 2.731, 3.153], "least_and_most_Bader_charge": [1.42, 1.43]}, "Ti": {"ions_by_number_of_neighbours": {"5": 2, "6": 1}, "shortest_mean_longest_bond_Å": [1.771, 1.95, 2.241], "least_and_most_Bader_charge": [2.29, 2.33]}, "O": {"least_and_most_Bader_charge": [-1.3, -1.19]}}}, "step": {"wall's_area_in_the_cell_Å2": 24.0, "images'_energies_meV": [0, 102, 488, 270, 89, 18, 0], "share_of_the_step's_dipole_by_formal_charges": [0.0, 0.18, 0.5, 0.68, 0.84, 0.95, 1.0], "furthest_move": "Pb, by 0.74 Å"}}, "in_r²SCAN": {"lattice_Å": {"a": 3.765, "c": 4.714}, "tensile_stress_GPa": {"a": -3.2, "c": 0.0}, "change_of_polarisation_as_the_wall_passes_by_Berry_phases_µC_per_cm2": 254.0, "width_2ξ_Å": 2.4}, "in_PBEsol": {"lattice_Å": {"a": 3.78, "c": 4.571}, "tensile_stress_GPa": {"a": -2.0, "c": 0.0}, "change_of_polarisation_as_the_wall_passes_by_Berry_phases_µC_per_cm2": 240.1, "width_2ξ_Å": 2.3}, "band_edges": {"about": "On the k-mesh, with the potentials lined up in the middles of the domains.", "r²SCAN+rVV10": {"gap_of_a_single_domain_eV": 2.079, "gap_of_the_cell_with_walls_eV": 2.1, "shifts_of_its_valence_and_conduction_edges_eV": [-0.04, -0.02]}, "HSE06": {"gap_of_a_single_domain_eV": 2.976, "gap_of_the_cell_with_walls_eV": 2.979, "shifts_of_its_valence_and_conduction_edges_eV": [-0.05, -0.04]}}, "structure_in_r²SCAN+rVV10": {"about": "The atoms within 5.5 Å of the plane where the domains were joined, in Å.", "cell": [[4.471, 0.0, 0.0], [0.0, 5.37, 0.0], [0.0, 2.685, 29.583]], "atoms": ["O 2.441 1.217 -5.379", "O 2.441 3.911 -5.379", "Pb -0.430 2.564 -4.030", "Ti 1.990 -0.121 -4.028", "O 0.231 -0.121 -3.978", "O 2.466 3.912 -2.695", "O 2.467 1.216 -2.696", "Pb -0.400 -0.121 -1.400", "Ti 1.965 2.564 -1.342", "O 0.197 2.563 -1.422", "O 2.208 1.220 0.003", "O 2.207 3.906 0.004", "Pb 0.334 2.564 1.408", "Ti 2.445 5.249 1.350", "O -0.258 5.249 1.435", "O 1.941 3.902 2.703", "O 1.941 1.226 2.703", "Pb 0.372 5.249 4.034", "Ti 2.421 2.564 4.036", "O -0.292 2.564 3.973", "O 1.979 1.224 5.386", "O 1.979 3.904 5.387"]}, "run_times": ["r²SCAN+rVV10 relaxation of the unit cell in our DFT code, with starts or steps proposed by the learned potential PET-MAD, and its Berry phases, 2 runs (5 atoms): 31 to 45 s each on 8 vCPUs (AMD EPYC).", "r²SCAN+rVV10 relaxations and elastic bands of a clean wall in our DFT code, with starts or steps proposed by the learned potential PET-MAD (55 atoms): 971 s on 16 vCPUs (AMD EPYC).", "r²SCAN+rVV10 single points in our DFT code, with a search for lower electronic states (55 atoms): 316 s on 16 vCPUs (Intel Xeon).", "LDA single points in our DFT code, with a search for lower electronic states (55 atoms): 45 s on 16 vCPUs (AMD EPYC).", "HSE06 single points in our DFT code, with a search for lower electronic states (55 atoms): 48 s on one H200.", "r²SCAN relaxation of the unit cell in our DFT code, with starts or steps proposed by the learned potential PET-MAD, and its Berry phases, 2 runs (5 atoms): 40 to 49 s each on 8 vCPUs (AMD EPYC).", "r²SCAN relaxations and elastic bands of a clean wall in our DFT code, with starts or steps proposed by the learned potential PET-MAD (55 atoms): 1,313 s on 16 vCPUs (AMD EPYC).", "r²SCAN single points in our DFT code, with a search for lower electronic states (55 atoms): 149 s on 16 vCPUs (AMD EPYC).", "PBEsol relaxation of the unit cell in our DFT code, with starts or steps proposed by the learned potential PET-MAD, and its Berry phases, 2 runs (5 atoms): 31 to 38 s each on 8 vCPUs (AMD EPYC).", "PBEsol relaxations and elastic bands of a clean wall in our DFT code, with starts or steps proposed by the learned potential PET-MAD (55 atoms): 1,292 s on 8 vCPUs (AMD EPYC).", "PBEsol single points in our DFT code, with a search for lower electronic states (55 atoms): 45 s on 16 vCPUs (AMD EPYC)."]}